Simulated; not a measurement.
{"material": "amorphous SiO₂/largely crystalline HfO₂ with an oxide layer of 75% Ge and 25% Nb", "family": "dipole layers between amorphous silica and largely crystalline hafnia", "design": {"dopant": "Nb", "codopant": "Ge", "share": 75}, "added_cations_1e14_per_cm2": {"Ge": 5.44, "Nb": 1.81}, "method": "Learned potentials made this structure. NEP89 quenched the two films, and PET-MAD relaxed them, and then, with every mass set to 25 u, melted the middle of the stack at 5000 K, held it at 3200 K for 4.5 ps, cooled it to 1400 K in 9 ps and then to 100 K, and relaxed it. r²SCAN at 500 eV (PAW, Γ point, dipole correction) then relaxed it for up to 12 steps, towards 0.12 eV/Å. Atoms tagged 0 stayed where the potentials put them, and those tagged 2 moved as one body. The undoped stacks' and crystalline oxides' values were calculated beforehand in the DFT code, with the same PAW files. A threshold shift is the vacuum step of a blank, which is the same stack with a layer of HfO₂, less this stack's.", "check_against_measurements": "This method missed its check: for six elements, differences between mean shifts were 0.32 V off, where 0.25 was allowed and predicting no change gives 0.44. That supports a large change's direction, and not its size. The other quantities are unchecked. No measured shift was compared for Ge. No measured shift was compared for Nb.", "limits": "There is no silicon channel, gate metal or fixed charge, and the layer was put at the interface by hand. The potentials have no explicit long-range electrostatics. PET-MAD's energies favour large dipoles more than r²SCAN's do, so it probably exaggerates differences between layers. The slab's free faces can set its gap. The melt's height is fixed by an assumed volume for each oxide, which the added thickness mostly repeats.", "note": "This is one small glass. Its step scatters from glass to glass by 0.6 to 1.2 V, depending on the layer, so only the mean of many is a prediction. A state's shares are as the DFT code divides it among the atoms, and another division would give other shares.", "zero_of_the_shifts": "The blank only adds HfO₂ to HfO₂, which should shift nothing, yet its vacuum step lies 0.26 ± 0.05 V from that of the stack with no layer, for an unknown cause. So the zero of these shifts is unsure by about that much, and those from the blank were mostly more negative than the measured ones. This layer's mean shift is negative from the blank and positive from the stack with no layer, so the calculation doesn't show which way it moves a threshold.", "threshold_shift_of_all_cells_V": {"mean": -0.084, "standard_error": 0.078, "cells": 128, "mean_from_the_stack_with_no_layer": 0.18}, "r2SCAN": {"vacuum_step_hafnia_less_silica_eV": -0.775, "slab_gap_eV": 3.219, "highest_filled_state_shares": {"O": 0.96, "Si": 0.0, "Hf": 0.04, "Nb": 0.0, "Ge": 0.0}, "lowest_empty_state_shares": {"O": 0.36, "Si": 0.01, "Hf": 0.05, "Nb": 0.53, "Ge": 0.06}, "threshold_shift_V": -0.865, "largest_force_left_eV_per_angstrom": 0.108, "dopants": {"Ge": {"effective_coordination_number": 4.1, "oxygen_bond_angstrom": 1.769, "share_of_its_oxygens_on_Si": 0.5, "share_of_its_oxygens_on_Hf": 0.33}, "Nb": {"effective_coordination_number": 4.68, "oxygen_bond_angstrom": 1.91, "share_of_its_oxygens_on_Si": 0.3, "share_of_its_oxygens_on_Hf": 0.3}}, "Si_O_Si_bridges": 40, "oxygens_on_one_Si": 16, "O_O_bonds": 0}, "HSE06_on_that_structure": {"vacuum_step_hafnia_less_silica_eV": -0.838, "slab_gap_eV": 4.301}, "structure_from_the_learned_potentials": {"cell_angstrom": [10.5, 10.5, 29.0], "elements": "O O Si O Si O Si O O O O Si O Si O O Si O O O O O O Si O O O O Si O O O Si Si Si O O Si O O Si O Si O O Si Si O O Si O Si Si O Si Si O O O O O O O O O O O Si O O Si Si O O Hf Hf O O O Hf Hf O O O O Hf Hf O Hf O Hf Hf O O O O O O O Hf Hf O O O O O O O O O Hf Hf O O O Hf Hf O O Hf O Hf O O O O Hf O Hf Hf O Hf Hf O O O O O Hf O Hf O O O O O Nb Ge O O O Ge O Ge O Ge O Nb O O O O O O O O O Ge Ge", "tags": "0000110011101101010100000011000010000101101100111010111101000110010010101112212211121221222121112122111121111221121212222122211122211222121212211111111111111111111111111", "positions_angstrom": [[2.664, 7.051, 7.319], [5.564, 3.476, 7.79], [6.219, 0.589, 6.82], [2.446, 10.055, 8.73], [0.781, 3.008, 11.594], [7.427, 9.996, 9.98], [6.163, 3.412, 6.29], [1.375, 8.033, 5.286], [7.085, 9.592, 12.529], [6.735, 6.701, 9.892], [9.286, 8.074, 11.991], [8.824, 4.387, 7.108], [9.785, 9.008, 17.334], [3.56, 1.182, 14.822], [7.292, 1.156, 7.932], [1.001, 6.666, 11.22], [5.41, 6.345, 5.796], [4.051, 6.93, 9.733], [6.736, 7.254, 5.487], [7.749, 2.081, 10.258], [0.376, 8.959, 7.537], [8.032, 5.595, 7.788], [9.531, 3.603, 8.348], [0.558, 3.048, 8.37], [3.46, 4.846, 8.368], [6.916, 9.828, 6.086], [5.991, 8.547, 16.944], [1.109, 1.592, 12.32], [0.179, 8.973, 5.939], [4.008, 6.889, 5.102], [3.392, 2.081, 8.39], [5.607, 4.732, 5.472], [1.462, 5.753, 12.475], [7.649, 8.38, 6.278], [3.836, 6.4, 8.246], [9.908, 4.815, 5.967], [5.872, 1.86, 5.823], [8.556, 9.112, 13.001], [5.21, 6.528, 7.395], [0.589, 8.926, 10.192], [5.485, 3.272, 13.878], [7.77, 8.082, 7.888], [5.376, 7.187, 10.629], [9.368, 6.92, 9.662], [9.162, 8.438, 5.64], [3.307, 0.58, 7.768], [7.971, 6.815, 8.852], [9.478, 10.455, 13.033], [6.317, 3.173, 12.515], [0.934, 4.253, 5.862], [1.801, 4.228, 11.991], [4.21, 3.451, 8.654], [8.152, 0.777, 9.286], [5.472, 0.818, 11.253], [0.669, 9.846, 8.874], [6.322, 9.945, 11.16], [0.987, 2.714, 5.24], [4.862, 3.354, 10.178], [1.383, 4.032, 7.391], [1.86, 5.415, 5.228], [4.829, 0.07, 7.516], [0.9, 2.898, 9.952], [9.734, 0.3, 9.17], [2.594, 0.757, 6.313], [7.766, 3.491, 6.308], [4.156, 2.352, 13.853], [0.278, 0.039, 5.433], [2.464, 6.873, 5.699], [5.283, 8.77, 10.862], [0.528, 1.597, 7.622], [10.286, 7.649, 10.786], [1.073, 1.298, 6.092], [8.191, 6.568, 16.49], [5.482, 1.673, 17.784], [5.938, 5.158, 19.365], [2.455, 8.725, 23.477], [0.985, 8.728, 22.084], [0.183, 5.839, 13.47], [8.956, 8.736, 21.876], [2.457, 1.723, 23.477], [9.422, 6.604, 18.227], [4.815, 0.32, 15.467], [7.926, 2.224, 19.189], [1.31, 10.476, 23.898], [0.5, 3.848, 15.079], [2.456, 5.221, 23.474], [10.373, 3.474, 22.361], [0.371, 1.332, 15.291], [7.71, 5.226, 23.461], [3.754, 6.973, 23.847], [5.119, 6.975, 22.371], [7.433, 4.732, 16.094], [3.753, 10.474, 23.852], [8.765, 3.621, 16.806], [10.272, 0.184, 20.272], [4.121, 8.734, 18.338], [8.956, 1.725, 21.879], [7.341, 10.201, 19.754], [0.988, 5.223, 22.078], [5.117, 10.475, 22.374], [9.318, 3.509, 18.738], [8.201, 4.614, 14.262], [4.934, 10.287, 20.212], [5.541, 7.043, 20.097], [3.702, 8.729, 21.891], [1.944, 10.335, 19.238], [9.994, 7.423, 19.965], [3.042, 2.379, 19.188], [7.556, 0.218, 16.321], [6.232, 8.726, 22.078], [5.12, 3.474, 22.371], [1.291, 1.657, 19.696], [5.56, 3.391, 20.188], [6.234, 1.723, 22.085], [7.843, 8.052, 18.574], [10.375, 6.975, 22.36], [2.968, 8.933, 19.94], [9.007, 6.978, 23.829], [6.563, 10.473, 23.896], [7.709, 8.726, 23.463], [8.96, 5.227, 21.876], [5.99, 8.746, 19.126], [1.309, 3.475, 23.898], [9.005, 10.478, 23.84], [3.706, 1.722, 21.89], [2.243, 4.079, 17.018], [9.115, 9.212, 19.813], [3.425, 6.685, 16.74], [7.711, 1.724, 23.467], [10.371, 10.478, 22.364], [3.754, 3.47, 23.847], [3.946, 3.296, 17.786], [6.271, 1.506, 19.754], [6.234, 5.226, 22.077], [6.564, 3.478, 23.892], [1.312, 6.972, 23.892], [8.007, 5.204, 18.97], [9.004, 3.477, 23.832], [2.087, 5.863, 18.153], [3.706, 5.221, 21.891], [7.922, 8.7, 16.34], [0.988, 1.726, 22.082], [6.565, 6.977, 23.891], [0.429, 2.247, 17.866], [2.859, 1.956, 16.103], [2.777, 6.298, 13.246], [4.079, 8.284, 16.34], [1.144, 2.756, 16.287], [5.336, 6.395, 12.04], [2.613, 0.187, 14.027], [0.054, 3.17, 20.286], [6.181, 1.201, 16.214], [9.854, 3.46, 12.284], [4.482, 6.306, 13.541], [2.418, 9.217, 16.425], [0.755, 8.624, 16.321], [5.166, 4.834, 14.32], [0.673, 0.368, 13.802], [0.713, 6.982, 16.95], [0.455, 9.083, 14.677], [3.86, 5.021, 18.851], [2.187, 7.207, 19.578], [6.321, 2.733, 15.246], [4.724, 7.668, 14.606], [8.266, 8.486, 14.455], [5.838, 4.462, 17.441], [0.201, 5.11, 18.522], [9.843, 4.347, 13.832], [6.138, 2.411, 10.941]]}, "structure_after_r2SCAN": {"cell_angstrom": [10.5, 10.5, 29.0], "elements": "O O Si O Si O Si O O O O Si O Si O O Si O O O O O O Si O O O O Si O O O Si Si Si O O Si O O Si O Si O O Si Si O O Si O Si Si O Si Si O O O O O O O O O O O Si O O Si Si O O Hf Hf O O O Hf Hf O O O O Hf Hf O Hf O Hf Hf O O O O O O O Hf Hf O O O O O O O O O Hf Hf O O O Hf Hf O O Hf O Hf O O O O Hf O Hf Hf O Hf Hf O O O O O Hf O Hf O O O O O Nb Ge O O O Ge O Ge O Ge O Nb O O O O O O O O O Ge Ge", "tags": "0000110011101101010100000011000010000101101100111010111101000110010010101112212211121221222121112122111121111221121212222122211122211222121212211111111111111111111111111", "positions_angstrom": [[2.664, 7.051, 7.319], [5.564, 3.476, 7.79], [6.219, 0.589, 6.82], [2.446, 10.055, 8.73], [0.966, 2.972, 11.548], [7.416, 9.958, 9.92], [6.163, 3.412, 6.29], [1.375, 8.033, 5.286], [7.279, 9.69, 12.493], [6.804, 6.708, 9.883], [9.339, 8.003, 11.882], [8.824, 4.387, 7.108], [10.063, 8.952, 17.14], [3.8, 1.103, 14.694], [7.292, 1.156, 7.932], [1.111, 6.633, 11.145], [5.41, 6.345, 5.796], [4.097, 6.98, 9.707], [6.736, 7.254, 5.487], [7.788, 2.042, 10.238], [0.376, 8.959, 7.537], [8.032, 5.595, 7.788], [9.531, 3.603, 8.348], [0.558, 3.048, 8.37], [3.46, 4.846, 8.368], [6.916, 9.828, 6.086], [6.248, 8.496, 16.785], [1.394, 1.562, 12.212], [0.179, 8.973, 5.939], [4.008, 6.889, 5.102], [3.392, 2.081, 8.39], [5.607, 4.732, 5.472], [1.594, 5.735, 12.409], [7.649, 8.38, 6.278], [3.836, 6.4, 8.246], [9.908, 4.815, 5.967], [5.872, 1.86, 5.823], [8.746, 9.127, 12.883], [5.21, 6.528, 7.395], [0.646, 8.905, 10.173], [5.654, 3.262, 13.802], [7.77, 8.082, 7.888], [5.435, 7.154, 10.615], [9.464, 6.883, 9.57], [9.162, 8.438, 5.64], [3.307, 0.58, 7.768], [8.025, 6.817, 8.838], [9.749, 10.401, 12.851], [6.454, 3.199, 12.42], [0.934, 4.253, 5.862], [1.961, 4.224, 11.904], [4.21, 3.451, 8.654], [8.168, 0.743, 9.268], [5.523, 0.794, 11.25], [0.687, 9.838, 8.87], [6.394, 9.929, 11.174], [0.987, 2.714, 5.24], [4.88, 3.326, 10.165], [1.383, 4.032, 7.391], [1.86, 5.415, 5.228], [4.829, 0.07, 7.516], [0.977, 2.883, 9.911], [9.752, 0.277, 9.167], [2.594, 0.757, 6.313], [7.766, 3.491, 6.308], [4.353, 2.311, 13.754], [0.278, 0.039, 5.433], [2.464, 6.873, 5.699], [5.377, 8.707, 11.008], [0.528, 1.597, 7.622], [10.375, 7.591, 10.715], [1.073, 1.298, 6.092], [8.435, 6.543, 16.339], [5.728, 1.63, 17.637], [6.17, 5.13, 19.215], [2.695, 8.701, 23.3], [1.224, 8.704, 21.907], [0.308, 5.789, 13.386], [9.195, 8.712, 21.7], [2.696, 1.699, 23.3], [9.681, 6.569, 18.06], [5.079, 0.262, 15.32], [8.161, 2.211, 19.032], [1.549, 10.452, 23.721], [0.737, 3.766, 14.93], [2.696, 5.197, 23.298], [10.612, 3.45, 22.184], [0.655, 1.237, 15.141], [7.949, 5.202, 23.284], [3.994, 6.95, 23.67], [5.358, 6.951, 22.194], [7.662, 4.713, 15.985], [3.992, 10.45, 23.675], [8.999, 3.581, 16.637], [10.521, 0.152, 20.095], [4.377, 8.752, 18.161], [9.195, 1.701, 21.702], [7.597, 10.185, 19.575], [1.227, 5.2, 21.901], [5.356, 10.451, 22.197], [9.563, 3.479, 18.569], [8.369, 4.561, 14.138], [5.188, 10.256, 20.04], [5.784, 7.028, 19.917], [3.941, 8.705, 21.714], [2.206, 10.32, 19.09], [10.238, 7.384, 19.802], [3.278, 2.362, 19.037], [7.814, 0.201, 16.192], [6.471, 8.702, 21.901], [5.36, 3.45, 22.194], [1.535, 1.634, 19.543], [5.785, 3.363, 20.016], [6.473, 1.699, 21.908], [8.108, 8.035, 18.411], [10.614, 6.952, 22.183], [3.221, 8.91, 19.762], [9.246, 6.954, 23.652], [6.803, 10.449, 23.719], [7.948, 8.703, 23.286], [9.199, 5.203, 21.699], [6.248, 8.727, 18.951], [1.548, 3.451, 23.721], [9.244, 10.454, 23.663], [3.945, 1.698, 21.714], [2.509, 4.023, 16.826], [9.362, 9.18, 19.656], [3.7, 6.667, 16.581], [7.95, 1.7, 23.29], [10.61, 10.454, 22.187], [3.993, 3.447, 23.67], [4.195, 3.253, 17.634], [6.518, 1.482, 19.606], [6.473, 5.202, 21.9], [6.804, 3.455, 23.715], [1.551, 6.949, 23.716], [8.246, 5.17, 18.783], [9.244, 3.453, 23.655], [2.342, 5.819, 17.962], [3.945, 5.197, 21.714], [8.18, 8.673, 16.204], [1.227, 1.702, 21.905], [6.805, 6.953, 23.714], [0.672, 2.209, 17.708], [3.104, 1.851, 15.99], [2.891, 6.297, 13.205], [4.331, 8.281, 16.191], [1.405, 2.683, 16.132], [5.384, 6.229, 11.935], [2.888, 0.095, 13.876], [0.298, 3.154, 20.115], [6.427, 1.164, 16.075], [10.035, 3.357, 12.239], [4.604, 6.254, 13.473], [2.647, 9.175, 16.28], [1.01, 8.542, 16.108], [5.298, 4.8, 14.27], [0.949, 0.288, 13.645], [0.966, 6.906, 16.738], [0.736, 8.979, 14.457], [4.099, 4.99, 18.681], [2.423, 7.209, 19.341], [6.522, 2.705, 15.129], [4.952, 7.656, 14.443], [8.508, 8.48, 14.33], [6.069, 4.426, 17.297], [0.453, 5.073, 18.342], [10.017, 4.273, 13.757], [6.174, 2.384, 10.898]]}, "run_times": ["melt and quench of 2 cells with the learned potential PET-MAD, 64 runs (169 atoms): 3,325 to 6,371 s each on 4 vCPUs (AMD EPYC, Intel Xeon).", "r²SCAN relaxation, 128 runs (169 atoms): 109 to 1,990 s each on 16 vCPUs (AMD EPYC, Intel Xeon).", "HSE06 single point, 4 runs (169 atoms): 419 to 728 s each on 16 vCPUs (AMD EPYC, Intel Xeon)."]}